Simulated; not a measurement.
{"formula": "C12H12CdN12", "space_group": "P-1", "property": "surface energy and band edges", "of": {"face": "(0 0 1)", "terminations": ["N, with C (out of CH) at 0.53 Å and C at 0.62 Å beneath it as cut", "H (out of CH), with N at 0.60 Å, C at 0.73 Å, H at 1.53 Å, C at 1.75 Å, NH at 1.93 Å, H at 2.28 Å, C at 2.39 Å, NH at 2.55 Å, C at 3.00 Å, H at 3.11 Å, H at 3.29 Å, C at 3.40 Å, NH at 3.85 Å, C at 4.01 Å, H at 4.12 Å, NH at 4.46 Å, C at 4.65 Å, H at 4.87 Å, C at 5.67 Å, N at 5.80 Å, N at 5.92 Å, CH at 6.43 Å and C at 6.54 Å beneath it as cut"]}, "method": {"name": "r²SCAN+rVV10 on a slab, with HSE06 for the band edges that are marked so", "program": "dft", "known_error": "In our tests on ten faces, ionisation energies were on average 0.4 eV off in HSE06 and 0.8 in r²SCAN, and up to 1.1 and 1.7 too low (MgO), and seven faces' affinities 0.3 and 0.4 eV off on average, and up to 0.9 and 1.2; the surface energy is untested."}, "notes": ["The band edges are the crystal's own, and leave out the face's states in the gap, which either side may hold.", "Layers, chains or molecules can stay where the learned potential left them, with forces under the limit, so the outer atoms' moves are unsure.", "The cut isn't flat, but goes round some atoms.", "The cut breaks 2.2 Cd–N (2.30 Å) bonds per nm², for the two new faces together.", "The slab's two sides differ, so its energy and stress are their means, and any pair of numbers is in the order of the terminations.", "The slab is bare and stoichiometric. A learned potential (PET-OMat) chose its cut and starting positions, from which r²SCAN+rVV10 relaxed it, with its middle held. A reconstruction may have been missed.", "The remaining notes are on the crystal's structure and ground state.", "The gap in r²SCAN+rVV10 is typically 20 to 30% too narrow, by our tests."], "caution": "Some of these results are doubtful; see the notes after them.", "structure": {"cell": {"a": 6.346, "b": 7.591, "c": 9.673, "alpha": 104.85, "beta": 96.82, "gamma": 112.52}, "sites": [["Cd", "1a", 0, 0, 0], ["C", "2i", 0.0894, 0.9549, 0.6599], ["C", "2i", 0.2603, 0.7325, 0.141], ["C", "2i", 0.2631, 0.8249, 0.7725], ["C", "2i", 0.3451, 0.4634, 0.1319], ["C", "2i", 0.4006, 0.5253, 0.5219], ["C", "2i", 0.4911, 0.7524, 0.5893], ["N", "2i", 0.1165, 0.9112, 0.7866], ["N", "2i", 0.1872, 0.836, 0.1018], ["N", "2i", 0.2082, 0.8986, 0.5689], ["N", "2i", 0.3521, 0.3076, 0.0841], ["N", "2i", 0.3186, 0.8164, 0.643], ["N", "2i", 0.3483, 0.6341, 0.2], ["H", "2i", 0.0172, 0.9699, 0.3645], ["H", "2i", 0.2549, 0.4684, 0.4252], ["H", "2i", 0.3357, 0.7742, 0.8527], ["H", "2i", 0.3327, 0.4517, 0.6012], ["H", "2i", 0.3612, 0.1899, 0.3159], ["H", "2i", 0.4522, 0.172, 0.4903]], "relaxed_in": "r²SCAN+rVV10", "starting_structure": "a measured one from the Crystallography Open Database", "slab": {"atoms": 111, "thickness_A": 27.2, "surface_cell": {"a": 6.35, "b": 7.59, "gamma": 112.5}}}, "values": {"mean_surface_energy_J_per_m2": 0.25, "ionisation_energy_eV": [7.5, 6.32], "electron_affinity_eV": [2.83, 1.64], "ionisation_energy_hse06_eV": [8.07, 6.87], "electron_affinity_hse06_eV": [2.36, 1.16], "filled_surface_states_above_valence_top_eV": 0.32, "mean_tensile_surface_stress_averaged_over_directions_N_per_m": 0.1, "outer_atoms_move_out_from_slab_middle_A": [{"N": 0.3}, {"H": -0.03}]}, "ground_state": {"method": "r²SCAN+rVV10", "program": "dft", "energy_above_hull_meV_per_atom": 231, "magnetic_order": "none"}, "notes_on_the_results": {"notes": ["Relaxing moves N atoms by up to 1.4 Å, so the values are of a face that has rearranged, and may no longer end as it was cut.", "The remaining notes are on the crystal's structure and ground state.", "Its volume ends 6% smaller than in the measured structure from which it began. The calculation leaves out thermal and zero-point expansion."]}, "run_times": {"this_property": ["The learned potential PET-OMat, first guess at the structure, which DFT may not use (37 atoms): 19 s on 4 vCPUs (AMD EPYC).", "The learned potential PET-OMat, screening and relaxations of candidate slabs, 4 runs: from 2.1 min (at most 128 atoms, 1 face) to 13 min (at most 128 atoms, 13 faces) on 16 vCPUs (Intel Xeon), summing to 27 min.", "r²SCAN+rVV10 relaxation in a fixed cell, 6 runs (cell with vacuum): from 40 s (74 atoms, 9 k-points, 11 steps) to 4.8 min (111 atoms, 9 k-points, 19 steps) on 16 vCPUs, summing to 16 min.", "r²SCAN+rVV10 single point, 13 runs: from 12 s (37 atoms, 36 k-points) to 1.7 min (111 atoms, 12 k-points, cell with vacuum) on 16 vCPUs (Intel Xeon), summing to 8.6 min.", "r²SCAN+rVV10 single point with band energies, 5 runs: from 7 s (37 atoms, 24 k-points, bands at 1 k-point) to 3.2 min (185 atoms, 6 k-points, bands at 17 k-points, cell with vacuum) on 16 vCPUs (Intel Xeon), summing to 7.8 min.", "HSE06 single point with band energies (37 atoms, 18 k-points, bands at 3 k-points): 38 s on 16 vCPUs (AMD EPYC).", "HSE06 single point, 3 runs (cell with vacuum): from 38 s (74 atoms, 4 k-points) to 2.6 min (111 atoms, 4 k-points) on 16 vCPUs (Intel Xeon), summing to 4.2 min.", "Together these used 17 vCPU-hours.", "These runs were for 3 cuts of its faces together."]}}